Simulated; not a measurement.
{"property": "adsorption energy", "adsorbate": "SiH3Cl", "adsorbate_name": "chlorosilane", "adsorbate_formula": "H3ClSi", "surface": "bare NiAl(110)", "series": ["Adsorption of the chlorosilanes on bare NiAl(110), changing the number of Cl", "Adsorption of SiH3Cl on bare silicides and aluminides, changing the compound"], "definition": "The energy of the slab with one adsorbate, less those of the relaxed clean slab and the free adsorbate, so that a negative one means binding. It has no zero-point, thermal or spin–orbit term.", "method": "Plane-wave PAW DFT, with a dipole correction and Gaussian smearing of 0.2 eV, extrapolated to none. r²SCAN+rVV10 relaxed the slabs at a cutoff of 570 eV with a shifted 2×2 mesh, and their energies are single points with a Γ-centred 3×3 mesh. rev-vdW-DF2, vdW-DF2 and RPBE each relaxed the lowest structure and its references again, with no search of its own (so a looser form may be lower in it) and with the slab scaled to its own lattice, at 510 eV (570 for vdW-DF2). The free adsorbate is in a box, at Γ with 0.01 eV of smearing. The DFT code's cutoffs are the middle of a smooth edge, and its single points have its search for lower electronic states. The slab's runs have no spin.", "slab": "The slab was cut from the bulk crystal, with 4 atomic layers. The lowest 2 are held at the bulk's places. Its cell has 32 Ni and 32 Al, and one adsorbate on one side, which is 1.08 per nm².", "search": "The learned potential PET-MAD with D3 and another learned potential proposed poses from 208 starts and 48 further moves. DFT took a few steps in 12 trials, and went on to relax 3. The search was for the whole molecule, and didn't look for its reactions, whose products may lie much lower. Starts were put in contact, so a barrier may lie between the gas and a structure here.", "known_errors": "Against 16 measured energies of NH₃ and small organic molecules on Cu, Ag, Au and Pt, r²SCAN+rVV10 failed our check. It missed them by 0.22 eV on average (31% of their mean), always binding too strongly, and changes between like cases by 0.22 eV (42%). The other methods' errors in the energies were 11% in rev-vdW-DF2, 34% in vdW-DF2 and 55% in RPBE (4 cases). None of those adsorbates had Cl or Si. Against the RPA on its own structures, on Cu, Ru, Mo and TiN, r²SCAN+rVV10 bound molecules more strongly by 0.42 eV on average (44%, in 38 cases), and atoms and radicals by 0.45 eV (12%, in 17). rev-vdW-DF2 did so by 21% and 13%. In 70 random cases, two searches that were at least as thorough as this one differed by over 0.05 eV in five (by up to 1.2 eV, or about 50%), and in a sixth only one of them found a minimum with the molecule whole. So a lower structure is missed in a few per cent or more. In 25 cases, 1.3 to 2 times the area moved the energy by 0.02 eV on average (1%), and 0.19 at most. On ten metallic faces two more held layers moved CO's and O's energies by 0.06 eV on average (2%), and by 0.13 at most.", "doubts": ["Some of these results are doubtful; see the notes after them."], "adsorption_energy_eV": {"r²SCAN+rVV10": -1.31, "rev-vdW-DF2": -1.02, "vdW-DF2": 0.11, "RPBE": -0.4}, "agreement": "The functionals disagree on the sign, which is negative only in r²SCAN+rVV10, rev-vdW-DF2 and RPBE. They span 1.42 eV, or 108% of r²SCAN+rVV10's value.", "lower_product_from_another_start": {"about": "So in r²SCAN+rVV10 the whole adsorbate is at best metastable. The barrier to this wasn't calculated and may be high, and other products may lie lower.", "binding": "It is split into SiH3 (bonded to the surface's Ni) and Cl (bonded to the surface's Al and Ni). Within the adsorbate 1 Si–Cl bond opened.", "energy_from_the_same_zero_eV": {"r²SCAN+rVV10": -1.44, "rev-vdW-DF2": -1.19, "vdW-DF2": -0.34, "RPBE": -0.46}}, "in_r²SCAN+rVV10": {"geometry": {"about": "A bond here is a distance within 0.4 Å of the sum of two covalent radii, or 0.3 Å with H.", "binding": "Its Si is bonded to 2 Ni of the surface; 2 of its H are each bonded to 1 Ni of the surface.", "bonds_to_the_surface": {"adsorbate Si (which had bonds to 1 Cl and 3 H) to surface Ni": {"ang": [2.27, 2.27], "bond_index_ICOBI": [0.28, 0.28]}, "adsorbate H (which had bonds to 1 Si) to surface Ni": {"ang": [1.53, 1.53], "bond_index_ICOBI": [0.26, 0.25]}}, "height_of_its_lowest_Si_over_the_outermost_Al_and_Ni_ang": 1.92, "its_most_changed_bonds_free_and_adsorbed_ang": {"Si–H": [[1.477, 1.786], [1.477, 1.774], [1.477, 1.481]], "Si–Cl": [[2.053, 2.101]]}, "largest_move_in_the_slab_but_for_H_ang": {"Ni": 0.25}, "shortest_distance_to_its_periodic_images_ang": 7.6}, "parts_of_the_energy_eV": {"straining_the_slab": 0.48, "straining_the_adsorbate": 2.18, "joining_the_two_in_those_shapes": -3.97}, "rVV10's_term_within_the_whole_eV": -0.3, "bader_charges_e": {"net_on_the_adsorbate's_atoms": -0.28, "at_its_closest_bonds_before_and_after": {"adsorbate Si (which had bonds to 1 Cl and 3 H)": [2.85, 2.0], "adsorbate H (which had bonds to 1 Si)": [-0.69, -0.4], "surface Ni": [-1.8, -1.38]}}, "dipole_of_the_free_adsorbate_debye": 1.23, "work_function_clean_and_covered_eV": [4.87, 4.83], "d_band_centre_of_the_clean_site_from_the_fermi_level_eV": {"Ni": -1.65}, "vibrations": {"about": "Harmonic and unscaled. The slab is fixed but for atoms bonded to the adsorbate (unless 6.5 or more times as heavy as their partner), so some modes are partly the slab's. The zero-point change is with all of it fixed. The adsorbed list has only modes with over 12% of their kinetic energy on the adsorbate. Modes against the surface are rough, and those under 100 cm⁻¹ aren't listed.", "free_per_cm": [2257, 2256, 2244, 952, 952, 946, 660, 660, 545], "adsorbed_per_cm": [2205, 1757, 1741, 888, 825, 759, 606, 488, 428, 396, 333, 250, 190, 170, 125, 114], "change_of_zero_point_energy_on_adsorption_eV": -0.04}, "structure": {"about": "In Å, from the slab's nearest atom, with z along the outward normal.", "cell_ang": [[11.43, 0.0, 0.0], [-5.715, 8.082, 0.0], [0.0, 0.0, 23.0]], "adsorbate": ["Si 1.40 0.00 1.79", "H 3.15 -0.04 1.50", "H -0.36 0.07 1.48", "H 1.43 1.09 2.78", "Cl 1.34 -1.73 2.99"], "nearest_atoms_of_the_slab": ["Ni 0.00 0.00 0.00", "Ni 2.80 -0.03 0.00", "Al -1.48 2.04 -0.07", "Al 4.28 -2.06 -0.07", "Al 4.27 2.03 -0.08", "Al 1.39 -2.14 -0.10", "Al 1.41 2.11 -0.13", "Al -1.48 -2.05 -0.08", "Ni -2.92 -0.01 -0.25", "Ni 5.72 -0.01 -0.25", "Al -1.44 0.00 -2.11", "Al 4.24 -0.01 -2.11"]}}, "as_the_other_functionals_relaxed_it": {"rev-vdW-DF2": {"lattice_longer_by_percent": 0.8, "bond_from_its_Si_to_Ni_ang": 2.29}, "vdW-DF2": {"lattice_longer_by_percent": 2.8, "bond_from_its_Si_to_Ni_ang": 2.37}, "RPBE": {"lattice_longer_by_percent": 2.1, "bond_from_its_Si_to_Ni_ang": 2.32}}, "orbital_levels_from_the_vacuum_eV": {"about": "An empty level within 1.2 eV of the vacuum is left out.", "r²SCAN+rVV10": {"free_adsorbate": {"highest_filled": -8.0}}}, "notes_on_the_results": {"doubts": ["It counts as whole, but has 2 Si–H bonds stretched by over 18%, and so has gone part of the way to a reaction."]}, "runs_below": "They are those on the slab with its adsorbate, and any that ran out of memory. The references' had like inputs, and are left out with their warnings. The first steps were stopped after six on purpose, which the DFT code can call a failure.", "run_times": ["relaxations with a learned potential, and not DFT (69 atoms): 23 s on one shared H100.", "search for poses with the learned potential PET-MAD-S 1.6.0 and D3 (69 atoms): 525 s on 16 vCPUs (AMD EPYC).", "r²SCAN+rVV10 first steps from several poses in the DFT code, 4 runs (69 atoms): 213 to 421 s each on 8 vCPUs (AMD EPYC, Intel Xeon).", "r²SCAN+rVV10 relaxation (69 atoms): 192 s on 8 vCPUs (AMD EPYC).", "r²SCAN+rVV10 forces at displaced structures, for vibrations, in the DFT code (69 atoms): 1,093 s on 8 vCPUs (AMD EPYC).", "r²SCAN+rVV10 single point, 2 runs (69 atoms): 375 to 483 s each on 8 vCPUs (AMD EPYC, Intel Xeon).", "rev-vdW-DF2 relaxation, 2 runs (69 atoms): 54 to 95 s each on 8 vCPUs (AMD EPYC, Intel Xeon).", "rev-vdW-DF2 single point, 2 runs (69 atoms): 62 to 114 s each on 8 vCPUs (Intel Xeon).", "vdW-DF2 relaxation, 2 runs (69 atoms): 175 to 276 s each on 8 vCPUs (AMD EPYC, Intel Xeon).", "vdW-DF2 single point, 2 runs (69 atoms): 65 to 175 s each on 8 vCPUs (AMD EPYC, Intel Xeon).", "RPBE relaxation, 2 runs (69 atoms): 61 to 89 s each on 8 vCPUs (AMD EPYC, Intel Xeon).", "RPBE single point, 2 runs (69 atoms): 36 to 73 s each on 8 vCPUs (AMD EPYC, Intel Xeon)."]}